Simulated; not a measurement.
{"formula": "KAlSi3O8", "space_group": "P-1", "property": "orbital make-up of the electronic states", "method": {"name": "r²SCAN, with Löwdin's projections of the states", "program": "our DFT code", "known_error": "In our tests on 61 crystals, our DFT code and VASP agreed within 0.05 eV on a centre and 1 point on a share nine times in ten, but another choice of orbitals often changes a share by 10 to 60% of itself, and typically moves a centre by 0.1 eV, or by 0.3 for an early metal's d and 0.7 for a metal's p."}, "notes": ["Our DFT code projects the states on free atoms' orbitals, made orthogonal by Löwdin's method, and our own script averages over energy, so counts and shares are approximate.", "A shell's centre is the mean energy of the middle 80% of its filled states, over all its element's atoms, and its marks are the means around their 10% and 90% points. Its count includes its share of the bonds, so a formally empty shell has one too.", "What a shell has below the lowest energy that is counted, as in the 2s bands of N, O and F, is left out, so its count can be short.", "Energies are from the valence-band top, and states are counted down to −12 eV, or −17 for K 3p. A shell may have gaps between its marks, so its centre is a mean and needn't be a level. Weight in a distant band can pull a mark far out, and the centre too.", "The shares of the highest filled and the lowest empty state are means over any states that are degenerate with them. Those within 0.3 eV can differ, since a flatter band nearby can outweigh that state.", "The remaining notes are on the crystal's structure and ground state.", "The gap in r²SCAN is typically 20 to 30% too narrow, by our tests."], "caution": "Some of these results are doubtful; see the notes after them.", "structure": {"cell": {"a": 7.244, "b": 7.635, "c": 7.938, "alpha": 113.02, "beta": 104.31, "gamma": 103.66}, "sites": [["K", "2i", 0.135, 0.2891, 0.2728], ["Al", "2i", 0.2171, 0.823, 0.1981], ["Si", "2i", 0.2325, 0.1901, 0.8303], ["Si", "2i", 0.3398, 0.5905, 0.8313], ["Si", "2i", 0.3507, 0.8196, 0.5912], ["O", "2i", 0.0174, 0.144, 0.8558], ["O", "2i", 0.2204, 0.6742, 0.9687], ["O", "2i", 0.241, 0.9744, 0.6901], ["O", "2i", 0.2511, 0.715, 0.3547], ["O", "2i", 0.2703, 0.3421, 0.7342], ["O", "2i", 0.2848, 0.6292, 0.6407], ["O", "2i", 0.4048, 0.069, 0.314], ["O", "2i", 0.4119, 0.3016, 0.0508]], "relaxed_in": "r²SCAN", "starting_structure": "a calculated one from the Materials Project"}, "values": {"filled_shells": {"K 3p": {"electrons_per_atom": 6.0, "centre_eV": -10.85, "lower_mark_eV": -10.9, "upper_mark_eV": -10.8}, "Al 3p": {"electrons_per_atom": 0.7, "centre_eV": -3.33, "lower_mark_eV": -5.3, "upper_mark_eV": -1.2}, "Si 3p": {"electrons_per_atom": 0.9, "centre_eV": -4.48, "lower_mark_eV": -6.9, "upper_mark_eV": -1.9}, "O 2p": {"electrons_per_atom": 5.2, "centre_eV": -2.61, "lower_mark_eV": -6.3, "upper_mark_eV": -0.6}}, "shares_within_0.3_eV_of_the_valence_band_top_percent": {"O 2p": 98, "the rest": 1}, "shares_within_0.3_eV_of_the_conduction_band_bottom_percent": {"O 2p": 2, "Si 3p": 2, "Al 3p": 1, "the rest": 95}, "shares_of_the_highest_filled_state_percent": {"O 2p": 98, "the rest": 1}, "shares_of_the_lowest_empty_state_percent": {"Si 3p": 1, "O 2p": 1, "the rest": 98}}, "ground_state": {"method": "r²SCAN", "program": "our DFT code", "energy_above_hull_meV_per_atom": 0, "magnetic_order": "none"}, "notes_on_the_results": {"notes": ["The highest energy at which K 3p holds most of the states is −10.78 eV, and the next band begins 1.75 eV above that.", "The rest of the states lies in shells that aren't named, such as most elements' outer s, or in no orbital, as between the atoms. At the conduction-band bottom it is so large that the named shells are a poor description. Most metals' empty p shells aren't projected on, so their neighbours' counts and shares take in part of that weight."]}, "run_times": {"this_property": ["Our DFT code, r²SCAN single point with density of states (26 atoms, 4×4×4 k-mesh, 648-point k-mesh for the density of states): 83 s on 16 vCPUs (AMD EPYC)."]}}